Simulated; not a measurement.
{"formula": "Cs2ReCl6", "space_group": "Fm-3m", "property": "magnetocrystalline anisotropy and orbital moments", "method": {"name": "r²SCAN with spin–orbit coupling, in the projected form, by second variation", "program": "dft", "known_error": "On insulators with first-row d³ or high-spin d⁵ ions in our tests, it missed the measured anisotropy by up to 0.35 meV per magnetic atom. On eight of those in the DFT code, second variation missed by up to 0.13 meV, which was half of that crystal's measured value, and gave the wrong sign for one with a tiny anisotropy. r²SCAN has no unique form for spins that can tilt. On 60 random magnets with small cells, in the DFT code but with older PAW data and coarser k-meshes, the spin–orbit part in its multicollinear form, which we trust less, differed from the projected form's by a median of 21%, and had the other sign for 6. In the projected form, second variation came within 10% of self-consistent runs for 56 of the 58 of those that had both."}, "notes": ["With so heavy an element, second variation can be a third off a self-consistent result.", "With 4d and 5d ions we have set three insulators against measurements, whose sizes are uncertain by a factor of two or three. For SrRu₂O₆ and NaOsO₃ r²SCAN gave the measured easy axis, but a smaller size, by up to about five times, or fifteen with canting left out. For (NH₄)₂ReF₆, with rubidium standing in for its ammonium, it gave about twice the size that a powder's susceptibility suggests, and the other sign.", "The anisotropy is for 0 K, and includes the dipolar energy. We haven't tested the orbital moments against measurements.", "The remaining notes are on the crystal's structure and ground state.", "Without a U, the gap in r²SCAN+rVV10 of a compound with moments on an open d shell can be several times too narrow.", "The magnetic orders were compared without spin–orbit coupling, which is strong on Re, and can change which is lowest.", "r²SCAN+rVV10 can choose the wrong magnetic order, or give one to a crystal that really has none."], "structure": {"cell": {"a": 10.168}, "sites": [["Cs", "8c", 0.25, 0.25, 0.25], ["Re", "4a", 0, 0, 0], ["Cl", "24e", 0.233, 0, 0]], "relaxed_in": "r²SCAN+rVV10", "starting_structure": "a measured one from the Crystallography Open Database"}, "values": {"anisotropy_constant_MJ_per_m3": 0.06, "anisotropy_energy_meV_per_magnetic_atom": 0.098, "easy_axis": "c", "direction_is_clear_of_the_known_error": false, "orbital_moments_μB": {"spins along c": {"Re": -0.111, "Cl": 0.01}, "spins along [110]": {"Re": -0.114, "Cl": 0.01}}}, "ground_state": {"method": "r²SCAN+rVV10", "program": "dft", "energy_above_hull_meV_per_atom": 0, "magnetic_order": "antiferromagnetic"}, "notes_on_the_results": {"notes": ["In the calculated order, spins are opposed in 2/3 of the Re–Re pairs at 7.19 Å and in none at 10.17 Å. The real crystal's pattern can be another.", "Spin–orbit coupling is added to the collinear state by second variation. In r²SCAN the spin moments within atomic spheres are Re ±1.84, Cl ±0.05 μB. Without spin–orbit coupling, and on a rough k-mesh, the gap is about 1.9 eV.", "The easy axis comes out as c. Spins at right angles to it, along [110], cost 0.098 meV per magnetic atom more, so K = 0.060 MJ/m³. Within the plane, [110] is easier than a by 0.053 meV per magnetic atom. In our tests on insulators semilocal functionals have missed by as much as this K, so which direction is easiest is in some doubt. The order has less symmetry than the crystal, and this is for the domain whose spins are reversed by the shortest step along [011] and kept by that along [110].", "In meV per magnetic atom, the energy along [110] less that along c is made of +0.104 from spin–orbit coupling in second variation and −0.006 from the dipolar fields between the atoms (without a sample's shape). Half the change in each element's spin–orbit energy is Cs −0.001, Re +0.029, Cl +0.003. That splits what two elements cause together equally between them, and would add up to the first part if second order were exact. Here the shares add up to +0.031, which is far from it, so they are at best a rough guide to which element causes the anisotropy.", "Orbital moments are means over a site's atoms, projected on orthogonalised (Löwdin) atomic orbitals, in second variation, and positive where parallel to the atom's spin.", "The dipolar part is summed over the spin density of the run without spin–orbit coupling. It leaves out each atom's field on itself, taking an atom to be all the points that lie nearest to it.", "In its projected form, r²SCAN sees the spin density only along the direction that is being tested, so a tilt of the spins away from that direction has no exchange field.", "The finest k-mesh has 256 points, with a smearing of 0.05 eV. The directions are compared by their free energies at that smearing. The PAW data and the cutoff, of 462 eV, are the defaults of the DFT code."]}, "run_times": {"this_property": ["r²SCAN single point (18 atoms, 32 k-points, spin-polarised): 28 s on 4 vCPUs (Intel Xeon).", "NumPy and SciPy, dipolar sum over the spin density: 20 s on 4 vCPUs (Intel Xeon).", "r²SCAN single point with force-theorem magnetic anisotropy, continued from the converged state, 2 runs (18 atoms, 32 k-points, spin-polarised): 1.7 min and 3.8 min (256-point k-mesh for the non-self-consistent bands) on 4 vCPUs (Intel Xeon).", "Together these used 25 vCPU-minutes."]}}